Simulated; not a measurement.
{"formula": "MoMn4Zn", "space_group": "F-43m", "property": "orbital make-up of the electronic states", "method": {"name": "r²SCAN, with Löwdin's projections of the states", "program": "our DFT code", "known_error": "In our tests on 61 crystals, our DFT code and VASP agreed within 0.05 eV on a centre and 1 point on a share nine times in ten, but another choice of orbitals often changes a share by 10 to 60% of itself, and typically moves a centre by 0.1 eV, or by 0.3 for an early metal's d and 0.7 for a metal's p."}, "notes": ["Our DFT code projects the states on free atoms' orbitals, made orthogonal by Löwdin's method, and our own script averages over energy, so counts and shares are approximate.", "A shell's centre is the mean energy of the middle 80% of its filled states, over all its element's atoms, and its marks are the means around their 10% and 90% points. Its count includes its share of the bonds, so a formally empty shell has one too.", "In our tests against measurement (in arXiv:1505.05245 and arXiv:2007.11150), r²SCAN put the d states of Zn and Cd 1.6 to 3.2 eV too high.", "Energies are from the Fermi level, and states are counted down to −12 eV, or −17 for Mo 4d and Zn 3d. A shell may have gaps between its marks, so its centre is a mean and needn't be a level. Weight in a distant band can pull a mark far out, and the centre too.", "Densities of states are of both spins, and are converged to about 5%, except beside narrow peaks and in dips. Those at the Fermi level are averaged over about 0.1 eV, so beside a steep edge they take in its tail.", "The rest of the states lies in shells that aren't named, such as most elements' outer s, or in no orbital, as between the atoms. Most metals' empty p shells aren't projected on, so their neighbours' counts and shares take in part of that weight.", "The remaining notes are on the crystal's structure and ground state.", "r²SCAN can give a metal moments that are too large, or that the real one lacks, and can choose the wrong order."], "caution": "The crystal's structure or ground state is in some doubt; see the notes after the results.", "values": {"filled_shells": {"Mo 4d": {"electrons_per_atom": 5.6, "centre_eV": -2.49, "lower_mark_eV": -4.7, "upper_mark_eV": -0.8}, "Mn 3d": {"electrons_per_atom": 5.9, "centre_eV": -2.47, "lower_mark_eV": -4.4, "upper_mark_eV": -0.8}, "Zn 3d": {"electrons_per_atom": 9.9, "centre_eV": -7.35, "lower_mark_eV": -7.4, "upper_mark_eV": -7.1}}, "states_at_the_fermi_level_per_eV_per_atom": 0.77, "mean_states_per_eV_per_atom_in_ranges_from_the_fermi_level": {"−1.5 to 0 eV": 0.96, "−0.3 to 0 eV": 0.65, "0 to 0.3 eV": 0.98, "0 to 1.5 eV": 0.99}, "shares_at_the_fermi_level_percent": {"Mn 3d": 66, "Mo 4d": 19, "the rest": 15}, "states_at_the_fermi_level_per_eV_per_atom_of_its_element": {"Mo 4d": 0.87, "Mn 3d": 0.76, "Zn 3d": 0.016}}, "structure": {"cell": {"a": 6.763}, "sites": [["Mo", "4a", 0, 0, 0], ["Mn", "16e", 0.6237, 0.6237, 0.6237], ["Zn", "4c", 0.25, 0.25, 0.25]], "relaxed_in": "r²SCAN", "starting_structure": "a calculated one from the Alexandria database"}, "ground_state": {"method": "r²SCAN", "program": "our DFT code", "energy_above_hull_meV_per_atom": 241, "magnetic_order": "antiferromagnetic"}, "notes_on_the_results": {"notes": ["Within 1.5 eV of the Fermi level the density of states, per eV and atom and averaged over about 0.1 eV, is highest (1.69) at −1.05 eV. Within 1.5 eV of the Fermi level it is lowest (0.33) at −0.60 eV.", "The remaining notes are on the crystal's structure and ground state.", "In its magnetic order, a distortion shifts atoms by up to 0.04 Å, which is averaged out in the structure that is given."]}, "run_times": {"this_property": ["Our DFT code, r²SCAN single point with density of states (12 atoms, 384 k-points, 1,960-point k-mesh for the density of states, spin-polarised): 68 s on 16 vCPUs (AMD EPYC)."]}}